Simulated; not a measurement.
{"film": "amorphous In₂O₃", "defect": "one H in an oxygen vacancy", "method": "Plane-wave PAW DFT in VASP 6.6.1, with the potentials In_d, Ga_d_GW, Zn, O and H, at 450 eV, in a periodic amorphous cell of about 72 metal atoms, made self-consistent at the one k-point (¼, ¼, ¼). Each run begins with a rough one in PBEsol, which in a charged cell gives a BRMIX warning, as it starts from neutral atoms. Every run is a single point at a structure that r²SCAN relaxed in our DFT code, in a cell that a learned potential had quenched. A defect's structure is a minimum from a search about one site. It needn't be the lowest there, nor its charge the stable one. The cell has one defect for about 100 O, and a uniform background cancels any charge. Its O are matched to the perfect film's by the least movement, which also names any vacant site, and a distance from the defect is from the nearest of that site and its H. r²SCAN and LAK are meta-GGAs, and HSE06 is a screened hybrid. A shift is a core electron's binding energy, as XPS sees it, less its element's mean in the perfect cell. An initial-state shift has no hole, and is that of the depth of r²SCAN's 1s level, for the metals too. A shift with the hole comes from the cost in total energy of taking an electron from one atom's O 1s, In 3d, Ga 2p or Zn 2p shell and out of the cell, while the valence electrons relax, without spin, and the atoms and the other core electrons are held. That cost less the 1s level's depth is set against its mean over eight O, or two atoms of that metal, drawn at random from the perfect cell, and the difference is added to the initial-state shift. A defect's cell is aligned with the perfect one on the levels of the half of the atoms that lie furthest from the defect. The atoms described are any hydroxyl's O, the nearest metal to any H on metal and, where electrons are trapped, the nearby metal or pair of metals whose spheres gain most s electrons in r²SCAN. Beside an H, those must also match the metals that hold the electrons in our DFT code. If that leaves no O or no metal, the most changed one is added, which is that within 4 Å whose 1s level the defect moves most, up or down. In, Ga and Zn count as bonded to O within 2.65, 2.35 and 2.5 Å, and to H within 2.45, 2.2 and 2.25, and H to O within 1.3.", "film's_making": "The film is modelled by 7 cubic, periodic and stoichiometric cells of 180 atoms, with no surface and no hydrogen of their own. A learned potential cooled each from a melt, at 30 K/ps from 1,900 to 700 K, at no pressure. Most compositions were cooled more slowly, but those like this one then tend to crystallise. 5 more of this film's cells were dropped for beginning to crystallise. r²SCAN relaxed the cells to zero pressure, though a cube keeps a shear stress of about 1 GPa, and aged them: it put a vacancy (neutral, and +2) or a proton at each O, or a hydride beside each metal atom, relaxed, undid that and relaxed again, and kept any form that was over 0.04 eV lower with no O–O or metal–metal bond. A wider search can still find lower ones. A sputtered or ALD film isn't made so, and its structure may differ.", "known_errors": "An initial-state shift can have the wrong sign beside a defect: in our first 450 or so defects, r²SCAN's hole added 0.4 to 1.0 eV at a hydroxyl, and took 0.3 to 1.0 eV from a metal with trapped electrons, 0.2 ± 0.1 from a hydride's metal and 0.1 ± 0.2 from an O beside a vacancy. Beside a charged defect that was alone, with no free carriers, the shifts would be roughly 0.2 eV higher for each positive charge and lower for each negative one, which can be 100% of them, and that isn't added. The few drawn atoms leave the zero of the shifts with a hole unsure by about 0.04 eV, or 8% of a shift of 0.5 eV. In five defects' cells, a cutoff of 600 eV or four k-points moved r²SCAN's shifts by at most 0.01 eV, or 2% of their mean size. Between gases, such shifts were within about 5% of those of PySCF with all electrons, though each metal had only two or three gases. No larger cell was tried, and no second code has repeated a film.", "lab_check": "Against hydroxyls' measured O 1s shifts in eight crystalline hydroxides and oxyhydroxides, r²SCAN's were 14% (0.16 eV) off on average, mostly too small, which passes our bar of 25%. LAK's and HSE06's were 12% off. In amorphous InGaZnO₄, ZnGa₂O₄ and ZnAl₂O₄, seven separations of O 1s from a metal's line, less the same in that metal's own oxide, were 92% (0.23 eV) off in r²SCAN, which misses that bar, though the sources themselves scatter by 0.1 to 0.3 eV. The shifts of metal–metal bonds in GaSe and InSe had the right sign and were 33% too small, but are too few for a test. No shift at a vacancy or a hydride was checked.", "series": "XPS shifts: single H atoms in oxygen vacancies in amorphous In₂O₃", "cell": {"name": "cell 2, site 152", "atoms_with_no_defect": "In72 O108", "side_Å": 13.55, "film's_density_g/cm³": 6.77}, "charge": "+1", "hydrogen_is": "H on metal", "metals_about_the_vacant_site_in_the_perfect_film": "In4", "atoms_within_4_Å_of_the_defect_or_described_below,_by_their_numbers_in_this_cell,_xyz_in_Å": "the vacant site: 0.01 0.35 0.30; H 179: 0.00 0.00 0.00; In 3: 0.66 -1.53 0.71; In 55: -1.23 -0.38 -1.80; O 112: -2.27 0.07 1.13; In 18: -1.25 1.33 2.33; O 82: 0.65 2.02 2.31; O 113: 2.43 -1.12 -0.70; O 111: -0.75 -2.39 -1.32; O 169: 0.51 -0.03 -2.88; In 42: 1.70 2.77 0.51; O 151: -0.77 -2.15 2.09; O 91: -2.09 1.51 -1.74; O 109: -0.23 3.66 0.22; O 125: 2.28 -1.23 2.12; O 142: 2.09 2.27 -1.47; In 4: 2.53 0.31 -2.35; In 61: 3.60 -0.24 0.86; O 114: -3.27 -1.21 -1.28; In 33: -3.71 0.66 -0.22; O 115: 3.44 1.80 1.13; In 35: -2.75 -1.52 2.41; O 149: 1.43 -3.64 0.60; In 0: -1.94 3.52 -1.12", "atoms": [{"line": "O 1s of atom 112", "is": "the most changed O within 4 Å", "neighbours_(and_how_many_O_each_metal_has)": "In at 2.02 Å (4 O), In at 2.06 Å (6 O), In at 2.10 Å (5 O)", "from_the_defect_Å": 2.45, "in_the_perfect_film": "In at 2.02 Å (5 O), In at 2.03 Å (6 O), In at 2.06 Å (5 O)", "moved_from_there_Å": 0.27, "initial-state_shift_in_r²SCAN_eV": 0.28, "of_which_the_change_from_the_perfect_film_eV": 0.38, "shift_with_the_hole_eV": {"r²SCAN": 0.34, "LAK": 0.33, "HSE06": 0.37}}, {"line": "In 3d of atom 3", "is": "the nearest metal to an H on metal", "neighbours": "O at 2.08, 2.17, 2.24, 2.30 and 2.62 Å; H at 1.81 Å; nearest metal In at 3.21 Å", "from_the_defect_Å": 1.81, "in_the_perfect_film": "O at 2.08, 2.12, 2.17, 2.21, 2.22 and 2.51 Å; nearest metal In at 3.18 Å", "moved_from_there_Å": 0.1, "initial-state_shift_in_r²SCAN_eV": 0.61, "of_which_the_change_from_the_perfect_film_eV": 0.34, "shift_with_the_hole_eV": {"r²SCAN": 0.4, "LAK": 0.42, "HSE06": 0.41}}], "other_atoms_within_4_Å": {"columns": "the atom (and its neighbours), its distance from the defect in Å, its initial-state shift in r²SCAN, and the change in that from the perfect film, in eV", "rows": ["In 55 (5 O and 1 H, was 5 O) 2.21 0.19 0.04", "In 18 (4 O, was 5 O) 2.58 0.57 0.19", "O 82 (In3) 2.69 0.13 0.18", "O 113 (In4) 2.76 0.66 0.15", "O 111 (In4) 2.84 0.44 -0.09", "O 169 (In3) 2.92 -0.38 -0.09", "In 42 (5 O) 2.96 0.20 0.30", "O 151 (In3) 3.09 0.12 -0.02", "O 91 (In4) 3.11 0.15 -0.04", "O 109 (In4) 3.31 0.23 -0.02", "O 125 (In3, was In4) 3.31 0.07 -0.06", "O 142 (In3) 3.33 -0.40 0.09", "In 4 (6 O) 3.47 -0.05 -0.05", "In 61 (4 O, was 5 O) 3.67 0.38 0.26", "O 114 (In5, was In4) 3.71 0.01 0.03", "In 33 (6 O) 3.77 -0.27 0.07", "O 115 (In3) 3.81 0.14 0.07", "In 35 (5 O) 3.95 0.13 0.12", "O 149 (In4) 3.95 1.17 0.29", "In 0 (6 O) 3.99 0.05 0.03"]}, "initial-state_shifts_in_r²SCAN_of_the_cell's_107_O": {"mean_change_from_the_perfect_film_of_the_13_within_4_Å_eV": 0.07, "greatest_eV": {"here": 1.17, "at_the_same_sites_in_the_perfect_film": 0.89}, "number_over_+0.8_eV": {"here": 3, "at_the_same_sites_in_the_perfect_film": 2}}, "rough_addition_to_the_shifts_beside_the_defect_if_it_were_alone,_with_no_background_or_free_carriers,_as_a_point_charge_in_the_film's_calculated_static_permittivity_eV": 0.16, "mean_seconds_for_one_hole_on_16_vCPUs,_with_the_last_two_starting_from_r²SCAN's_orbitals": {"the start in PBEsol": 258, "r²SCAN": 398, "LAK": 526, "HSE06": 2426}, "run_times": ["r²SCAN ground state, with core levels and field gradients, in VASP, 2 runs (180 atoms): 518 to 587 s each on 16 vCPUs (AMD EPYC).", "single points with a core hole in r²SCAN, then LAK, then HSE06, in VASP, 2 runs (180 atoms): 2,777 to 4,441 s each on 16 vCPUs (AMD EPYC).", "LAK ground state, with core levels and field gradients, in VASP (180 atoms): 519 s on 16 vCPUs (AMD EPYC).", "HSE06 ground state, with core levels and field gradients, in VASP (180 atoms): 2,592 s on 16 vCPUs (Intel Xeon)."]}